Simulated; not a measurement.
{"formula": "YAl3N4", "space_group": "Cm", "property": "a dopant's or impurity's charge states, levels and formation energy", "of": {"defect": "W on Al's site", "site": ["Al", "2a", 0.2359, 0, 0.8852]}, "series": ["Guests on Al's site in YAl3N4 (Cm)", "W on Al's site in different crystals"], "results": {"r²SCAN": {"method": {"name": "r²SCAN supercell at one k-point, searched from several starting structures in PBEsol, corrected for its size, and set against HSE06's band edges, with the energies of the states that are stable or nearly so from a larger supercell of 144 atoms", "program": "VASP 6.6.1 for the supercells and the alignment of the band edges, and our DFT code for the host's permittivities, gap in HSE06 and competing phases, with our own scripts for the search, the relaxations and the size correction", "known_error": "As it's run here, against 33 measured levels of 4d and 5d metals on a site (21 in Si or Ge), this method was 0.18 eV off on average, or 14% of the gap (35% at worst), and mostly too high, where guessing mid-gap is 26% off. Any that it didn't find in the gap (5) count as at its edge. That passed our mark. The tests of the method as it's run here weren't blind: the calculation, and our rules for which values count, were refined after results on those cases had been seen, though nothing was fitted to them. Formation energies were checked only for 8 interstitial 3d metals in Si, and were 0.43 eV (16%) from measured ones on average, and mostly too low.", "formation_energies": "They are VASP's, all lowered by 0.25 eV, which is our DFT code's difference from it on single points at a charge of +2, each with its own elements. That is because VASP's PAW files here are lighter. At a charge of −1 the shifted energy still lies about 0.12 eV below our DFT code's."}, "values": {"host_band_gap_in_HSE06_eV": 3.71, "stable_charges": [3, 2, 1, 0, -1], "transition_levels": [{"charges": "+3/+2", "above_valence_band_eV": 1.82, "below_conduction_band_eV": 1.89}, {"charges": "+2/+1", "above_valence_band_eV": 2.63, "below_conduction_band_eV": 1.08}, {"charges": "+1/0", "above_valence_band_eV": 2.89, "below_conduction_band_eV": 0.82}, {"charges": "0/-1", "above_valence_band_eV": 3.08, "below_conduction_band_eV": 0.62}], "formation_energy_with_fermi_level_at_valence_band_top_eV": {"+3": -4.62, "+2": -2.8, "+1": -0.18, "0": 2.71, "-1": 5.8, "-2": 9.62, "-3": 14.0}, "formation_energy_with_fermi_level_in_mid_gap_eV": 0.91, "growth_for_these_energies": {"favours_the_defect": "most", "chemical_potentials_from_elements_at_0_K_eV": {"W": 0.0, "Al": -1.92}, "in_equilibrium_with": ["the phases into which the crystal would decompose, in its place", "elemental W", "solid Y₂WN₄ (structure from our own calculations)", "solid AlN from the Materials Project", "solid YN from the Materials Project"]}, "unpaired_electrons": {"+3": 0, "+2": 1, "+1": null, "0": 1, "-1": 2}, "capture_of_a_carrier": {"charge_before": 3, "captures": "electron", "zero_phonon_line_eV": 1.89, "relaxation_energy_eV": 0.83, "mean_phonon_energy_meV": 77, "huang_rhys_factor": 10.7, "classical_barrier_to_nonradiative_capture_eV": 0.34, "emission_peak_if_radiative_eV": 1.07, "emission_width_at_300_K_eV": 0.62}}, "bader_charges": {"method": "Bader's partition of r²SCAN's density in our DFT code, on VASP's structures and spins, in units of e. They are usually much smaller than formal charges.", "by_the_cell's_charge": {"+3": {"guest": 2.44, "atom_that_it_replaces": 2.47, "nearest_neighbours": [{"element": "N", "count": 4, "mean_charge": -1.85, "in_the_perfect_crystal": -2.39}]}, "+2": {"guest": 2.1, "atom_that_it_replaces": 2.47, "nearest_neighbours": [{"element": "N", "count": 4, "mean_charge": -1.92, "in_the_perfect_crystal": -2.39}]}, "+1": {"guest": 1.78, "atom_that_it_replaces": 2.47, "nearest_neighbours": [{"element": "N", "count": 4, "mean_charge": -2.02, "in_the_perfect_crystal": -2.39}]}, "0": {"guest": 1.32, "atom_that_it_replaces": 2.47, "nearest_neighbours": [{"element": "N", "count": 3, "mean_charge": -2.0, "in_the_perfect_crystal": -2.39}]}, "−1": {"guest": 0.95, "atom_that_it_replaces": 2.47, "nearest_neighbours": [{"element": "N", "count": 3, "mean_charge": -2.1, "in_the_perfect_crystal": -2.39}]}}}, "second_code": {"method": "Our DFT code repeated the stable states in r²SCAN as single points on VASP's structures and spins, with its own PAW files and its own energies of the elements. It then searched each for a lower electronic state, with the spin free and the atoms held. The structures, the band edges, any change in a larger supercell and any hydrogen-like estimate are taken from the first calculation, so those aren't checked.", "levels_above_valence_band": {"(+3/+2)": {"VASP_eV": 1.82, "dft_eV": 1.88, "difference_as_percent_of_the_gap": 1.7}, "(+2/+1)": {"VASP_eV": 2.63, "dft_eV": 2.68, "difference_as_percent_of_the_gap": 1.5}, "(+1/0)": {"VASP_eV": 2.89, "dft_eV": 2.93, "difference_as_percent_of_the_gap": 1.0}, "(0/−1)": {"VASP_eV": 3.08, "dft_eV": 3.11, "difference_as_percent_of_the_gap": 0.7}}, "formation_energy_from_the_elements_in_mid_gap": {"VASP_eV": 3.07, "dft_eV": 2.83, "difference_as_percent": -8.0}, "search_by_charge": {"+3": "It found no state more than 0.05 eV lower.", "+2": "It found no state more than 0.05 eV lower.", "+1": "It found no state more than 0.05 eV lower.", "0": "It found no state more than 0.05 eV lower.", "−1": "It found no state more than 0.05 eV lower."}}, "g0w0": {"method": "Our DFT code ran G₀W₀ from r²SCAN, without spin–orbit coupling, on the host's own cell, with a k-mesh of 4×3×4, and on the defect's closed shells, with the supercell's 72 sites and one k-point. A closed shell's quasiparticle gives the level with the atoms held, and our own code corrects that for the cell's size, taking its charge as a point. VASP's energy of the relaxation that follows is added where an electron leaves, and subtracted where one arrives. A level that takes several electrons at once is the mean of its steps. These levels weren't converged in the cell's size or checked against measurements, and a d or f level can depend strongly on the functional from which G₀W₀ starts.", "host's_gap_eV": 4.09, "levels": {"(+3/+2)": {"r²SCAN's_level_as_percent_of_HSE06's_gap": 49, "G₀W₀'s_level_above_its_valence_band_eV": 1.86, "as_percent_of_its_gap": 45, "steps": [{"from_charge": 3, "to_charge": 2, "G₀W₀'s_level_with_the_atoms_held_eV": 2.68, "r²SCAN's_relaxation_energy_eV": 0.83}]}, "(+2/+1)": {"r²SCAN's_level_as_percent_of_HSE06's_gap": 71, "G₀W₀'s_level_above_its_valence_band_eV": 2.66, "as_percent_of_its_gap": 65, "steps": [{"from_charge": 1, "to_charge": 2, "G₀W₀'s_level_with_the_atoms_held_eV": 1.61, "r²SCAN's_relaxation_energy_eV": 1.02, "change_in_a_larger_supercell_eV": 0.03}]}, "(+1/0)": {"r²SCAN's_level_as_percent_of_HSE06's_gap": 78, "G₀W₀'s_level_above_its_valence_band_eV": 2.92, "as_percent_of_its_gap": 71, "steps": [{"from_charge": 1, "to_charge": 0, "G₀W₀'s_level_with_the_atoms_held_eV": 3.54, "r²SCAN's_relaxation_energy_eV": 1.25, "change_in_a_larger_supercell_eV": 0.64}]}}}}, "HSE06": {"method": {"name": "HSE06 supercell at one k-point, with the atoms relaxed from where r²SCAN left them after a search in PBEsol, and also from where the other hybrid did, and corrected for its size, with r²SCAN's changes of energy in a larger supercell of 144 atoms", "program": "Our DFT code, after the semilocal runs in VASP 6.6.1, with our own scripts for the search, the relaxations and the size correction", "known_error": "As it's run here, against 33 measured levels of 4d and 5d metals on a site (21 in Si or Ge), this method was 0.12 eV off on average, or 10% of the gap (32% at worst), and mostly too high, where guessing mid-gap is 26% off. Any that it didn't find in the gap (6) count as at its edge. That passed our mark. The tests of the method as it's run here weren't blind: the calculation, and our rules for which values count, were refined after results on those cases had been seen, though nothing was fitted to them."}, "values": {"host_band_gap_eV": 3.73, "stable_charges": [3, 2, 1, 0, -1], "transition_levels": [{"charges": "+3/+2", "above_valence_band_eV": 1.85, "below_conduction_band_eV": 1.88}, {"charges": "+2/+1", "above_valence_band_eV": 2.62, "below_conduction_band_eV": 1.11}, {"charges": "+1/0", "above_valence_band_eV": 2.8, "below_conduction_band_eV": 0.93}, {"charges": "0/-1", "above_valence_band_eV": 3.13, "below_conduction_band_eV": 0.6}], "capture_of_a_carrier": {"charge_before": 3, "captures": "electron", "zero_phonon_line_eV": 1.88, "relaxation_energy_eV": 0.84, "mean_phonon_energy_meV": 81, "huang_rhys_factor": 10.4, "classical_barrier_to_nonradiative_capture_eV": 0.32, "emission_peak_if_radiative_eV": 1.04, "emission_width_at_300_K_eV": 0.64}}}, "DD-RSH-CAM": {"method": {"name": "DD-RSH-CAM supercell at one k-point, with the atoms relaxed from where r²SCAN left them after a search in PBEsol, and corrected for its size, with r²SCAN's changes of energy in a larger supercell of 144 atoms", "program": "Our DFT code, after the semilocal runs in VASP 6.6.1, with our own scripts for the search, the relaxations and the size correction", "known_error": "As it's run here, against 31 measured levels of 4d and 5d metals on a site (21 in Si or Ge), this method was 0.17 eV off on average, or 13% of the gap (32% at worst), and mostly too high, where guessing mid-gap is 25% off. Any that it didn't find in the gap (6) count as at its edge. That passed our mark. It gave no value for 2 more. The tests of the method as it's run here weren't blind: the calculation, and our rules for which values count, were refined after results on those cases had been seen, though nothing was fitted to them."}, "values": {"host_band_gap_eV": 4.26, "stable_charges": [3, 2, 1, 0, -1], "transition_levels": [{"charges": "+3/+2", "above_valence_band_eV": 2.31, "below_conduction_band_eV": 1.95}, {"charges": "+2/+1", "above_valence_band_eV": 3.04, "below_conduction_band_eV": 1.22}, {"charges": "+1/0", "above_valence_band_eV": 3.15, "below_conduction_band_eV": 1.11}, {"charges": "0/-1", "above_valence_band_eV": 3.7, "below_conduction_band_eV": 0.56}], "capture_of_a_carrier": {"charge_before": 2, "captures": "hole", "zero_phonon_line_eV": 2.31, "relaxation_energy_eV": 0.87, "mean_phonon_energy_meV": 74, "huang_rhys_factor": 11.9, "classical_barrier_to_nonradiative_capture_eV": 0.59, "emission_peak_if_radiative_eV": 1.43, "emission_width_at_300_K_eV": 0.63}}}}, "formation_energy_from_the_elements_in_mid_gap": {"about": "The guest comes from its element at 0 K, and any atom that it replaces returns to its own, so no compound limits their chemical potentials. The Fermi level is in the middle of HSE06's gap, and each method has its own lowest charge there. The elements have r²SCAN's structures and magnetic orders in each method, but for weak moments and moves worth under 0.05 eV, and any change that r²SCAN found in a larger supercell is added in each. Unless it's noted otherwise, the r²SCAN and rev-vdW-DF2 values are VASP's, shifted by our DFT code's difference from it on single points in r²SCAN. The HSE06 value comes from the same code and supercells as its levels, with no dispersion forces. The rev-vdW-DF2 value comes from single points in VASP on r²SCAN's structures and spins, at each charge within 0.5 eV of the lowest in r²SCAN. HSE06's and rev-vdW-DF2's formation energies haven't been checked against measurements. HSE06's value rests on elemental W, and a hybrid is poorly suited to a metal with partly filled d bands. The shift of VASP's values is 0.25 eV downwards.", "r²SCAN": {"program": "VASP, shifted towards our DFT code", "charge": 2, "energy_eV": 2.83}, "HSE06": {"program": "our DFT code", "charge": 2, "energy_eV": 3.01, "by_charge_with_fermi_level_at_valence_band_top_eV": {"+3": -2.56, "+2": -0.72, "+1": 1.9, "0": 4.7, "−1": 7.83}}, "rev-vdW-DF2": {"program": "VASP, shifted towards our DFT code", "charge": 2, "energy_eV": 3.12}, "agreement": {"on_the_sign": "they agree", "spread_eV": 0.29, "spread_as_percent_of_the_mean_size": 10}}, "explaining_quantities": {"about": "These are for the first supercell, and the charges that came out stable, except those whose energy is only an estimate. Each functional relaxes from the last one's structure, and stops once it's predicted to gain under 8 meV more (16 in r²SCAN, after its first step), so distances may be a few hundredths of an Å off its own minimum, or still the last one's. One k-point can split bonds that should be equal, by as much as 6% for a soft centre in a narrow gap, and so a splitting of that size doesn't show a real distortion. A guest's move off its site may be false too. Orbitals are Kohn–Sham ones at the supercell's one k-point, which misses the band edges, and count from that functional's own valence-band top with no correction for the cell's charge, so they aren't transition levels. The nearest atoms needn't all be bonded.", "host_band_edges_on_r²SCAN's_structure_with_the_mean_potentials_aligned": {"r²SCAN": {"valence_band_top_eV": 0.0, "conduction_band_bottom_eV": 2.99}, "HSE06": {"valence_band_top_eV": -0.67, "conduction_band_bottom_eV": 3.04}}, "host_static_permittivity_in_r²SCAN_principal_values": [9.7, 9.8, 11.6], "r²SCAN": {"moments_and_shares": "within VASP's atomic spheres", "nearest_atoms_of_the_replaced_atom_Å": {"N": [1.91, 1.93, 1.93]}, "by_charge": {"+3": {"nearest_atoms_Å": {"N": [1.86, 1.89, 1.89, 1.9]}, "guest_off_its_site_Å": 0.08, "largest_move_of_a_host_atom_Å": 0.88, "the_cell's_moment_μB": 0, "highest_filled_orbital": {"eV": -0.16, "percent_on_the_guest": 1}, "lowest_empty_orbital": {"eV": 2.44, "percent_on_the_guest": 58}}, "+2": {"nearest_atoms_Å": {"N": [1.87, 1.94, 1.94, 2.0]}, "guest_off_its_site_Å": 0.06, "largest_move_of_a_host_atom_Å": 0.93, "the_cell's_moment_μB": 1, "moment_on_the_guest_μB": 0.43, "highest_filled_orbital": {"eV": 1.53, "percent_on_the_guest": 44}, "lowest_empty_orbital": {"eV": 2.5, "percent_on_the_guest": 66}}, "+1": {"is_settled": false, "nearest_atoms_Å": {"N": [1.96, 1.97, 2.0, 2.07]}, "guest_off_its_site_Å": 0.15, "largest_move_of_a_host_atom_Å": 0.2, "the_cell's_moment_μB": 0, "highest_filled_orbital": {"eV": 1.74, "percent_on_the_guest": 54}, "lowest_empty_orbital": {"eV": 2.68, "percent_on_the_guest": 65}}, "0": {"nearest_atoms_Å": {"N": [1.85, 1.97, 1.97], "Y": [3.04]}, "guest_off_its_site_Å": 0.43, "largest_move_of_a_host_atom_Å": 1.07, "the_cell's_moment_μB": 1, "moment_on_the_guest_μB": 0.66, "highest_filled_orbital": {"eV": 1.82, "percent_on_the_guest": 61}, "lowest_empty_orbital": {"eV": 2.81, "percent_on_the_guest": 60}}, "-1": {"nearest_atoms_Å": {"N": [2.01, 2.01, 2.01], "Al": [2.92]}, "guest_off_its_site_Å": 0.59, "largest_move_of_a_host_atom_Å": 0.83, "the_cell's_moment_μB": 2, "moment_on_the_guest_μB": 1.21, "highest_filled_orbital": {"eV": 1.73, "percent_on_the_guest": 65}, "lowest_empty_orbital": {"eV": 2.93, "percent_on_the_guest": 57}}}}, "HSE06": {"moments_and_shares": "Hirshfeld's and Voronoi's, in our DFT code", "nearest_atoms_of_the_replaced_atom_Å": {"N": [1.91, 1.93, 1.93, 2.07]}, "by_charge": {"+3": {"nearest_atoms_Å": {"N": [1.85, 1.87, 1.88, 1.89]}, "guest_off_its_site_Å": 0.08, "largest_move_of_a_host_atom_Å": 0.89, "the_cell's_moment_μB": 0, "highest_filled_orbital": {"eV": -0.16, "percent_on_the_guest": 0}, "lowest_empty_orbital": {"eV": 3.5, "percent_on_the_guest": 38}}, "+2": {"nearest_atoms_Å": {"N": [1.86, 1.92, 1.93, 1.98]}, "guest_off_its_site_Å": 0.05, "largest_move_of_a_host_atom_Å": 0.92, "the_cell's_moment_μB": 1, "moment_on_the_guest_μB": 0.46, "highest_filled_orbital": {"eV": 1.85, "percent_on_the_guest": 34}, "lowest_empty_orbital": {"eV": 3.55, "percent_on_the_guest": 47}}, "+1": {"nearest_atoms_Å": {"N": [1.94, 1.95, 1.97, 2.05]}, "guest_off_its_site_Å": 0.15, "largest_move_of_a_host_atom_Å": 0.2, "the_cell's_moment_μB": 0, "highest_filled_orbital": {"eV": 1.99, "percent_on_the_guest": 41}, "lowest_empty_orbital": {"eV": 3.75, "percent_on_the_guest": 45}}, "0": {"nearest_atoms_Å": {"N": [1.84, 1.97, 1.97], "Y": [3.06]}, "guest_off_its_site_Å": 0.43, "largest_move_of_a_host_atom_Å": 1.08, "the_cell's_moment_μB": 1, "moment_on_the_guest_μB": 0.66, "highest_filled_orbital": {"eV": 1.98, "percent_on_the_guest": 49}, "lowest_empty_orbital": {"eV": 3.85, "percent_on_the_guest": 40}}, "-1": {"nearest_atoms_Å": {"N": [1.99, 1.99, 2.0], "Al": [2.97]}, "guest_off_its_site_Å": 0.56, "largest_move_of_a_host_atom_Å": 0.84, "the_cell's_moment_μB": 2, "moment_on_the_guest_μB": 1.24, "highest_filled_orbital": {"eV": 2.02, "percent_on_the_guest": 51}, "lowest_empty_orbital": {"eV": 3.96, "percent_on_the_guest": 36}}}}, "DD-RSH-CAM": {"moments_and_shares": "Hirshfeld's and Voronoi's, in our DFT code", "nearest_atoms_of_the_replaced_atom_Å": {"N": [1.91, 1.93, 1.93, 2.07]}, "by_charge": {"+3": {"nearest_atoms_Å": {"N": [1.84, 1.87, 1.87, 1.89]}, "guest_off_its_site_Å": 0.08, "largest_move_of_a_host_atom_Å": 0.91, "the_cell's_moment_μB": 0, "highest_filled_orbital": {"eV": -0.16, "percent_on_the_guest": 0}, "lowest_empty_orbital": {"eV": 4.3, "percent_on_the_guest": 36}}, "+2": {"nearest_atoms_Å": {"N": [1.85, 1.92, 1.94, 1.97]}, "guest_off_its_site_Å": 0.05, "largest_move_of_a_host_atom_Å": 0.94, "the_cell's_moment_μB": 1, "moment_on_the_guest_μB": 0.48, "highest_filled_orbital": {"eV": 2.01, "percent_on_the_guest": 35}, "lowest_empty_orbital": {"eV": 4.34, "percent_on_the_guest": 47}}, "+1": {"nearest_atoms_Å": {"N": [1.99, 2.01, 2.01, 2.04]}, "guest_off_its_site_Å": 0.19, "largest_move_of_a_host_atom_Å": 0.12, "the_cell's_moment_μB": 2, "moment_on_the_guest_μB": 1.34, "highest_filled_orbital": {"eV": 1.93, "percent_on_the_guest": 49}, "lowest_empty_orbital": {"eV": 4.56, "percent_on_the_guest": 32}}, "0": {"nearest_atoms_Å": {"N": [1.83, 1.97, 1.97], "Y": [3.07]}, "guest_off_its_site_Å": 0.44, "largest_move_of_a_host_atom_Å": 1.1, "the_cell's_moment_μB": 1, "moment_on_the_guest_μB": 0.69, "highest_filled_orbital": {"eV": 1.96, "percent_on_the_guest": 50}, "lowest_empty_orbital": {"eV": 4.62, "percent_on_the_guest": 37}}, "-1": {"nearest_atoms_Å": {"N": [1.99, 1.99, 2.0], "Al": [2.99]}, "guest_off_its_site_Å": 0.55, "largest_move_of_a_host_atom_Å": 0.86, "the_cell's_moment_μB": 2, "moment_on_the_guest_μB": 1.31, "highest_filled_orbital": {"eV": 2.04, "percent_on_the_guest": 53}, "lowest_empty_orbital": {"eV": 4.77, "percent_on_the_guest": 33}}}}}, "structure": {"host": {"relaxed_in": "r²SCAN", "relaxed_by": "our DFT code", "cell": {"a": 11.845, "b": 3.271, "c": 5.736, "beta": 118.34}, "sites": [["Y", "2a", 0, 0, 0], ["Al", "2a", 0.2359, 0, 0.8852], ["Al", "2a", 0.4979, 0, 0.4855], ["Al", "2a", 0.7508, 0, 0.414], ["N", "2a", 0.053, 0, 0.6809], ["N", "2a", 0.3036, 0, 0.2896], ["N", "2a", 0.5731, 0, 0.2669], ["N", "2a", 0.7878, 0, 0.784]], "starting_structure": "an ordered model of a disordered alloy, made by putting other elements into a structure from the Materials Project or the Crystallography Open Database and relaxing it with the learned potential PET-OMat"}, "defect_in_r²SCAN": {"supercell_vectors_Å": [[0.0, -9.812, 0.0], [9.133, 0.0, 5.029], [-8.634, -4.906, 5.067]], "the_16_nearest_atoms_from_the_guest_by_charge_Å": {"+3": [["N", -0.58, 0.0, 1.77], ["N", 0.88, -1.59, -0.5], ["N", 0.88, 1.59, -0.5], ["N", -1.56, 0.0, -1.09], ["Y", -3.11, 0.0, 0.59], ["Al", -1.66, 1.74, -2.08], ["Al", -1.66, -1.74, -2.08], ["Al", 1.57, 1.63, -2.47], ["Al", 1.57, -1.63, -2.47], ["Al", 0.03, -3.36, 0.06], ["Al", 0.03, 3.36, 0.06], ["Y", 2.88, -1.65, 0.6], ["Y", 2.88, 1.65, 0.6], ["Al", -1.29, 1.7, 2.66], ["Al", -1.29, -1.7, 2.66], ["N", -0.15, 1.65, -3.12]], "+2": [["N", -0.6, 0.0, 1.77], ["N", 0.74, -1.69, -0.6], ["N", 0.74, 1.7, -0.6], ["N", -1.6, 0.0, -1.2], ["Y", -3.15, 0.0, 0.5], ["Y", 2.73, -1.6, 0.53], ["Y", 2.72, 1.61, 0.53], ["Al", -1.72, -1.72, -2.13], ["Al", -1.72, 1.73, -2.13], ["Al", 1.45, 1.65, -2.5], ["Al", 1.46, -1.65, -2.51], ["Al", -0.08, -3.36, -0.03], ["Al", -0.08, 3.36, -0.03], ["Al", -1.38, -1.69, 2.6], ["Al", -1.38, 1.7, 2.6], ["N", -0.24, -1.67, -3.21]], "+1, not settled": [["N", 0.67, -1.73, -0.63], ["N", 0.67, 1.74, -0.64], ["N", -0.28, 0.0, 1.98], ["N", -1.59, 0.01, -1.33], ["Y", -3.09, 0.0, 0.38], ["Y", 2.68, -1.6, 0.42], ["Y", 2.68, 1.61, 0.41], ["Al", -1.79, -1.69, -2.19], ["Al", -1.79, 1.7, -2.2], ["Al", 1.56, 0.0, 2.95], ["Al", -0.17, -3.36, -0.09], ["Al", 1.4, -1.66, -2.57], ["Al", 1.4, 1.67, -2.57], ["Al", -1.37, -1.69, 2.57], ["Al", -0.16, 3.36, -0.09], ["Al", -1.37, 1.7, 2.57]], "0": [["N", -0.83, 0.0, 1.66], ["N", 0.6, -1.68, -0.85], ["N", 0.6, 1.68, -0.84], ["Y", 2.58, 1.55, 0.37], ["Y", 2.58, -1.56, 0.36], ["N", -2.48, -0.01, -1.92], ["Y", -3.28, 0.0, 0.16], ["Al", -1.62, 1.68, 2.32], ["Al", -1.62, -1.69, 2.32], ["Al", -0.29, 3.3, -0.33], ["Al", -0.29, -3.3, -0.33], ["Al", 1.19, 1.64, -2.7], ["Al", 1.19, -1.64, -2.7], ["N", 3.19, -0.01, 1.69], ["Al", -2.05, 1.73, -2.47], ["Al", -2.05, -1.74, -2.47]], "-1": [["N", 0.51, -1.72, -0.9], ["N", 0.52, 1.72, -0.9], ["N", -0.77, 0.0, 1.86], ["Al", 1.26, 0.0, 2.64], ["Y", 2.52, 1.56, 0.31], ["Y", 2.52, -1.57, 0.3], ["Y", -3.23, 0.0, 0.13], ["N", -2.64, 0.0, -2.0], ["Al", -1.72, 1.67, 2.32], ["Al", -1.72, -1.68, 2.32], ["Al", -0.45, 3.29, -0.4], ["Al", -0.45, -3.29, -0.4], ["N", 2.88, -0.01, 1.72], ["Al", 1.06, 1.66, -2.78], ["Al", 1.05, -1.66, -2.78], ["N", -0.73, 3.27, 1.66]]}}}, "notes": {"on all the methods": ["Charges from +3 to −3 were calculated, in a supercell of 72 atoms whose images lie 9.8 Å apart. There, at one mean-value k-point, away from Γ, VASP relaxed 196 defect structures with PBEsol, and then, with r²SCAN, the best at each charge that the defect held. A relaxation stops, often at its first step in the second functional, once it is predicted to gain under 4 meV more in the first or 8 meV in the second (16 after its first step), and that gain is counted. One that runs out of steps may have up to 50 meV left. The size correction (after Kumagai and Oba) uses a static permittivity of 9.7 to 11.6 by axis. Of the structures in PBEsol, 64 began from random distortions on the reported site, at charges of +3, +2, +1, 0, −1 and −2. Where PBEsol left other forms near the best there, the lowest few were relaxed in r²SCAN too. Last, eight in PBEsol began from the best structure of a nearby charge. That stage, with its finds carried to nearby charges, lowered the first supercell's own state by 0.63 eV at +3 and 0.33 eV at +2. Since the first supercell's size can decide between close structures, three more of them, at charges of 0 and −1, were relaxed in r²SCAN in a larger one too. No clearly lower state came of that. Each of three sites of Al had its own search through the charges. The numbers here are for the site Al1, on which the defect costs least in r²SCAN, to within 0.05 eV, at a charge of 0.", "The levels on the other sites are only for information, and are from r²SCAN's energies in the first supercell, counted from HSE06's valence-band top.", "At a charge of 0 the larger supercell changed the energy by far more than is usual, so the two cells may have relaxed to different structures, and the energies and levels there are less sure.", "Only the nearest neighbours are listed, so longer bonds may be left out.", "An element's sites are numbered in the order in which the structure lists them.", "Every value leaves out spin–orbit coupling, which in r²SCAN hardly changes the host's gap. It is strong in the 5d shell of W, so any level or spin that involves that shell is less sure.", "The host was relaxed with its symmetry kept. On a coarser k-mesh that both codes took, VASP's gap with the supercell's PAW files differs from our DFT code's in HSE06 by −0.021 eV (−0.6%), and in DD-RSH-CAM by −0.032 eV (−0.8%).", "DD-RSH-CAM's share of exact exchange comes from the electronic permittivity in r²SCAN, and wasn't made self-consistent. Fitted to the screening in the random-phase approximation on r²SCAN's bands, its inverse range is 1.39 Å⁻¹.", "The search can still miss a lower structure. In 91 settled defects of a random sample, twelve further random starting structures at each charge that they held lowered the least energy at some Fermi level by over 0.1 eV in 11, in r²SCAN's first supercell. The median of those falls was 0.4 eV (17% of the gap), and the largest 1.9 eV. Counting unstable charges too, 27 of 424 states fell by over 0.1 eV. This record's values include no such further random structures.", "At a charge of +2, the stage with random starts replaced the search's earlier state, for a gain of under 0.5 eV. That earlier state didn't go on to any larger supercell or hybrid, where it could be the lower. ", "To scale any error here, 0.1 eV is 2.7% of this crystal's gap in HSE06. The tests and other runs of ours that the methods' notes cite mostly used earlier builds of the programs."], "on r²SCAN": ["Aligned by the mean electrostatic potential, HSE06's valence-band top lies 0.67 eV below r²SCAN's, and its conduction-band bottom 0.05 eV above r²SCAN's, whose gap is 2.99 eV with the supercell's settings. Unless it is said below, a deep level stays put while those edges move, so its depth changes by that edge's shift.", "With r²SCAN, VASP also relaxed the states that are stable or nearly so in a larger supercell, of 144 atoms whose images lie 12.4 Å apart, and corrected them likewise. That changed their energies by −0.04 eV at +3, −0.04 eV at +2, −0.01 eV at +1, +0.62 eV at 0, +0.28 eV at −1 and +0.26 eV at −2. The results include those changes, while the structures and the relaxation that follows a capture are the first cell's. Any other charge takes the change of the nearest one that was repeated. Counting from the valence-band top, the first cell alone gave (+3/+2) at 1.81 eV; (+2/0) at 2.43 eV; (0/−1) at 3.43 eV. A still larger cell might move (+1/0) and (0/−1) by up to as much again, either way.", "These energies put the crystal 276 meV per atom above its competing phases of other formulas, so it is taken as level with them, which narrows the chemical potentials' range or fixes them.", "At a charge of +3 the defect can capture an electron from the conduction-band bottom, which frees 1.89 eV. The atoms then move, by 2.3 amu^½ Å in mass-weighted distance, and give 0.83 eV to phonons, so the emission peaks at 1.07 eV. Of that relaxation, 0.22 eV is the correction for the cell's size, mostly for the ions' polarisation beyond it. The motion and its forces are only those within the cell. By the forces that set off that motion, the phonons' mean energy is 77 meV, and so the Huang–Rhys factor is 11. That makes the band 0.59 eV wide at half its height in the cold, and 0.62 eV at 300 K. The two states' parabolas cross 0.34 eV up, which is the classical barrier to capture without light. Any error in HSE06's gap passes into these energies. Stiff modes rule the phonons' mean energy, so the Huang–Rhys factor is a lower bound. This isn't the light of a transition within W's own d or f shells, which wasn't calculated. In our tests of an earlier version of this method in GaN, emission peaks were 0.15 to 0.9 eV too low, or 4 to 26% of its gap.", "Where W has a partly filled d or f shell, its levels are less sure, since r²SCAN misplaces such a shell. The spin isn't settled, since in the first supercell, with two unpaired electrons the charge of +1 lies only about 0.03 eV higher than with none.", "N₂ is taken as no richer than at 1000 K and 1 bar, and all else is at 0 K. With the Fermi level less than 1.54 eV above the valence-band top its energy is below zero, so it would form until it had pushed the Fermi level back. No growth is in equilibrium with so unstable a crystal. ", "The size correction reaches 1.7 eV in the first supercell, so the energy at a charge of +3 and −3 is less sure. The charge 0 is stable by only 0.10 eV, which is within this method's error, so it may not be stable at all. HSE06 often makes so wide a gap too narrow, by a few tenths of an eV or, in the widest, by over 2 eV, so levels may lie further from one edge or both than is given, and one just inside the true gap may be missed. The edges' error also passes into the formation energies of charged states, and of those with a shallow or localised carrier.", "The chemical potentials rest on energies at 0 K in r²SCAN, by our DFT code, of the elements, the host and any competing phases, each relaxed within its symmetry and searched for lower magnetic states in small cells. Those phases were picked from lists of known and predicted crystals by earlier calculations and learned potentials' estimates, so one may have been missed. Unmeasured cells that seem to be only the host with a little of the guest weren't counted.", "The potentials depend on a compound of which our lists have no measured structure. If it isn't really so stable, the defect would usually cost less."], "on HSE06": ["Our DFT code then relaxed the perfect cell and ten of the defect's structures in HSE06, on the same lattice. The perfect cell's atoms moved by up to 0.01 Å, which gained 0.02 eV, and the defect's structures were given the same moves beforehand. The valence-band top and the gap of 3.73 eV are HSE06's by our DFT code for the crystal's own cell, whose atoms were relaxed likewise, but on a k-mesh and with its symmetry kept. That widened the gap by 0.02 eV.", "At each structure's end our DFT code searched for a lower electronic state, with the net spin free. The atoms were held in that search, so it can miss a state that is lower only once they have moved. For the states that count it found none more than 0.03 eV lower.", "At a charge of +1 the defect was also relaxed from the structure and spin that it has in DD-RSH-CAM, which gave no clearly lower state that it holds tightly.", "With r²SCAN, VASP also relaxed the states that are stable or nearly so in a larger supercell, of 144 atoms whose images lie 12.4 Å apart, and corrected them likewise. That changed their energies by −0.04 eV at +3, −0.04 eV at +2, −0.01 eV at +1, +0.62 eV at 0, +0.28 eV at −1 and +0.26 eV at −2. HSE06 wasn't run in that cell, and its energies at those charges are given the same changes. A still larger cell might move a level by up to as much again, either way. Any other charge takes the change of the nearest one that was repeated.", "As the Fermi level rises through the gap, the defect's charge goes from +3 to +2, then +1, then 0, then −1. (+3/+2) lies 1.85 eV above the valence-band top and 1.88 eV below the conduction-band bottom. (+2/+1) lies 2.62 eV above the valence-band top and 1.11 eV below the conduction-band bottom. (+1/0) lies 2.80 eV above the valence-band top and 0.93 eV below the conduction-band bottom. (0/−1) lies 3.13 eV above the valence-band top and 0.60 eV below the conduction-band bottom.", "Counting from the valence-band top, the study from r²SCAN's energies, in HSE06's gap of 3.71 eV on r²SCAN's structure, has (+3/+2) at 1.82 eV; (+2/+1) at 2.63 eV; (+1/0) at 2.89 eV; (0/−1) at 3.09 eV.", "At a charge of +3, it has 4 N at 1.85 to 1.89 Å, where Al had 4 N at 1.91 to 2.07 Å, and one Al atom has moved 0.9 Å away from the defect's site. At a charge of +2, with one unpaired electron and 45% of the atoms' spin on one W, it has 4 N at 1.86 to 1.98 Å, where Al had 4 N at 1.91 to 2.07 Å, and one Al atom has moved 0.9 Å away from the defect's site. At a charge of +1, it has 4 N at 1.94 to 2.05 Å, where Al had 4 N at 1.91 to 2.07 Å. At a charge of 0, with one unpaired electron and 64% of the atoms' spin on one W, it has 3 N at 1.84 to 1.97 Å, where Al had 4 N at 1.91 to 2.07 Å (of which 1 N is now 3.13 Å away), and lies 0.4 Å off the site, and one Al atom has moved 1.1 Å away from the defect's site. At a charge of −1, with two unpaired electrons and 62% of the atoms' spin on one W, it has 3 N at 1.99 Å, where Al had 4 N at 1.91 to 2.07 Å (of which 1 N is now 3.30 Å away), and lies 0.6 Å off the site, and one N atom has moved 0.8 Å away from the defect's site.", "The defect's own relaxation in HSE06 gained 0.02 eV at +3, 0.04 eV at +2, 0.03 eV at +1, 0.03 eV at 0, 0.04 eV at −1, 0.01 eV at −2 and 0.01 eV at −3.", "At a charge of +3 the defect can capture an electron from the conduction-band bottom, which frees 1.88 eV. The atoms then move, by 2.2 amu^½ Å in mass-weighted distance, and give 0.84 eV to phonons, so the emission peaks at 1.04 eV. Of that relaxation, 0.21 eV is the correction for the cell's size, mostly for the ions' polarisation beyond it. The motion and its forces are only those within the cell. By the forces that set off that motion, the phonons' mean energy is 81 meV, and so the Huang–Rhys factor is 10. That makes the band 0.61 eV wide at half its height in the cold, and 0.64 eV at 300 K. The two states' parabolas cross 0.32 eV up, which is the classical barrier to capture without light. Any error in HSE06's gap passes into these energies. Stiff modes rule the phonons' mean energy, so the Huang–Rhys factor is a lower bound. This isn't the light of a transition within W's own d or f shells, which wasn't calculated. This hybrid's light, as it's calculated here, wasn't checked against measurement.", "Where W has a partly filled d or f shell, its levels are less sure, since its starting structures and spins come from semilocal functionals, and a hybrid too can misplace such a shell.", "The charge +1 is stable by only 0.09 eV, which is within this method's error, so it may not be stable at all. HSE06 often makes so wide a gap too narrow, by a few tenths of an eV or, in the widest, by over 2 eV, so levels may lie further from one edge or both than is given, and one just inside the true gap may be missed."], "on DD-RSH-CAM": ["Our DFT code then relaxed the perfect cell and ten of the defect's structures in DD-RSH-CAM, on the same lattice. The perfect cell's atoms moved by up to 0.01 Å, which gained 0.03 eV, and the defect's structures were given the same moves beforehand. The valence-band top and the gap of 4.26 eV are DD-RSH-CAM's by our DFT code for the crystal's own cell, whose atoms were relaxed likewise, but on a k-mesh and with its symmetry kept. That widened the gap by 0.04 eV. DD-RSH-CAM's share of exact exchange falls from 100% at short range to 20% at long range, which is the inverse of the crystal's electronic permittivity, and is half way between at 0.3 Å.", "At each structure's end our DFT code searched for a lower electronic state, with the net spin free. The atoms were held in that search, so it can miss a state that is lower only once they have moved. For the states that count it found none more than 0.03 eV lower.", "With r²SCAN, VASP also relaxed the states that are stable or nearly so in a larger supercell, of 144 atoms whose images lie 12.4 Å apart, and corrected them likewise. That changed their energies by −0.04 eV at +3, −0.04 eV at +2, −0.01 eV at +1, +0.62 eV at 0, +0.28 eV at −1 and +0.26 eV at −2. DD-RSH-CAM wasn't run in that cell, and its energies at those charges are given the same changes. A still larger cell might move a level by up to as much again, either way. Any other charge takes the change of the nearest one that was repeated.", "Counting from the valence-band top, the study from r²SCAN's energies, in HSE06's gap of 3.7 eV, has (+3/+2) at 1.82 eV; (+2/+1) at 2.63 eV; (+1/0) at 2.89 eV; (0/−1) at 3.09 eV. That puts (+3/+2) 1.89 eV, (+2/+1) 1.08 eV, (+1/0) 0.82 eV and (0/−1) 0.62 eV below HSE06's conduction-band bottom.", "At a charge of +3, it has 4 N at 1.84 to 1.89 Å, where Al had 4 N at 1.91 to 2.07 Å, and one Al atom has moved 0.9 Å away from the defect's site. At a charge of +2, with one unpaired electron and 48% of the atoms' spin on one W, it has 4 N at 1.85 to 1.97 Å, where Al had 4 N at 1.91 to 2.07 Å, and one Al atom has moved 0.9 Å away from the defect's site. At a charge of +1, with two unpaired electrons and 67% of the atoms' spin on one W, it has 4 N at 1.99 to 2.04 Å, where Al had 4 N at 1.91 to 2.07 Å. At a charge of 0, with one unpaired electron and 65% of the atoms' spin on one W, it has 3 N at 1.83 to 1.97 Å, where Al had 4 N at 1.91 to 2.07 Å (of which 1 N is now 3.16 Å away), and lies 0.4 Å off the site, and one Al atom has moved 1.1 Å away from the defect's site. At a charge of −1, with two unpaired electrons and 65% of the atoms' spin on one W, it has 3 N at 1.99 Å, where Al had 4 N at 1.91 to 2.07 Å (of which 1 N is now 3.31 Å away), and lies 0.6 Å off the site, and one N atom has moved 0.9 Å away from the defect's site.", "The defect's own relaxation in DD-RSH-CAM gained 0.05 eV at +3, 0.06 eV at +2, 0.03 eV at +1, 0.07 eV at 0, 0.05 eV at −1, 0.02 eV at −2 and 0.02 eV at −3.", "The atoms then move, by 2.1 amu^½ Å in mass-weighted distance, and give 0.87 eV to phonons, so the emission peaks at 1.43 eV. Of that relaxation, 0.22 eV is the correction for the cell's size, mostly for the ions' polarisation beyond it. The motion and its forces are only those within the cell. By the forces that set off that motion, the phonons' mean energy is 74 meV, and so the Huang–Rhys factor is 12. That makes the band 0.60 eV wide at half its height in the cold, and 0.63 eV at 300 K. The two states' parabolas cross 0.59 eV up, which is the classical barrier to capture without light. Any error in DD-RSH-CAM's gap passes into these energies. Stiff modes rule the phonons' mean energy, so the Huang–Rhys factor is a lower bound. This isn't the light of a transition within W's own d or f shells, which wasn't calculated. This hybrid's light, as it's calculated here, wasn't checked against measurement.", "Where W has a partly filled d or f shell, its levels are less sure, since its starting structures and spins come from semilocal functionals, and a hybrid too can misplace such a shell.", "The charge +1 is stable by only 0.05 eV, which is within this method's error, so it may not be stable at all."]}, "run_times": ["HSE06 single point, with a search for lower states, in our DFT code, 2 runs (72 atoms): 175 to 734 s each on 8 vCPUs (AMD EPYC).", "HSE06 relaxation, with a search for lower states, in our DFT code, 11 runs (72 atoms): 117 to 3,909 s each on 8 vCPUs (AMD EPYC, Intel Xeon).", "HSE06 band edges of the host in our DFT code (8 atoms): 15 s on 16 vCPUs (AMD EPYC).", "HSE06 relaxation of the host's own cell in our DFT code (8 atoms): 34 s on 8 vCPUs (AMD EPYC).", "HSE06 band edges of the host in our DFT code (8 atoms): 35 s on 8 vCPUs (Intel Xeon).", "DD-RSH-CAM single point, with a search for lower states, in our DFT code, 2 runs (72 atoms): 261 to 271 s each on 8 vCPUs (AMD EPYC, Intel Xeon).", "DD-RSH-CAM relaxation, with a search for lower states, in our DFT code, 11 runs (72 atoms): 179 to 5,928 s each on 8 vCPUs (AMD EPYC, Intel Xeon).", "DD-RSH-CAM band edges of the host in our DFT code (8 atoms): 25 s on 16 vCPUs (AMD EPYC).", "DD-RSH-CAM relaxation of the host's own cell in our DFT code (8 atoms): 42 s on 8 vCPUs (AMD EPYC).", "DD-RSH-CAM band edges of the host in our DFT code (8 atoms): 39 s on 8 vCPUs (AMD EPYC).", "HSE06 single point of a reference in our DFT code, 2 runs (1 atoms): 12 to 24 s each on 8 vCPUs (AMD EPYC).", "r²SCAN single point, with a search for lower states, in our DFT code, 6 runs (72 atoms): 29 to 502 s each on 8 vCPUs (AMD EPYC, Intel Xeon).", "r²SCAN single point of a reference in our DFT code, 2 runs (1 atoms): 3 to 6 s each on 8 vCPUs (AMD EPYC).", "G₀W₀ of the host in our DFT code (8 atoms): 34 s on 16 vCPUs (Intel Xeon).", "G₀W₀ of a doped supercell in our DFT code, 2 runs (72 atoms): 48 to 75 s each on 16 vCPUs (AMD EPYC)."]}